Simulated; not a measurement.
{"formula": "C13H14N2O4", "space_group": "P-1", "property": "orbital make-up of the electronic states", "method": {"name": "r²SCAN+rVV10, with Löwdin's projections of the states", "program": "our DFT code", "known_error": "In our tests on 61 crystals, our DFT code and VASP agreed within 0.05 eV on a centre and 1 point on a share nine times in ten, but another choice of orbitals often changes a share by 10 to 60% of itself, and typically moves a centre by 0.1 eV, or by 0.3 for an early metal's d and 0.7 for a metal's p."}, "notes": ["Our DFT code projects the states on free atoms' orbitals, made orthogonal by Löwdin's method, and our own script averages over energy, so counts and shares are approximate.", "A shell's centre is the mean energy of the middle 80% of its filled states, over all its element's atoms, and its marks are the means around their 10% and 90% points. Its count includes its share of the bonds, so a formally empty shell has one too.", "What a shell has below the lowest energy that is counted, as in the 2s bands of N, O and F, is left out, so its count can be short.", "Energies are from the valence-band top, and states are counted down to −12 eV. A shell may have gaps between its marks, so its centre is a mean and needn't be a level. Weight in a distant band can pull a mark far out, and the centre too.", "The shares of the highest filled and the lowest empty state are means over any states that are degenerate with them. Those within 0.3 eV can differ, since a flatter band nearby can outweigh that state.", "The rest of the states lies in shells that aren't named, such as most elements' outer s, or in no orbital, as between the atoms.", "The remaining notes are on the crystal's structure and ground state.", "In a crystal of molecules, the gap in r²SCAN+rVV10 was typically 35 to 45% narrower than by G₀W₀ in our tests."], "values": {"filled_shells": {"C 2p": {"electrons_per_atom": 2.6, "centre_eV": -5.1, "lower_mark_eV": -9.0, "upper_mark_eV": -1.4}, "H 1s": {"electrons_per_atom": 0.6, "centre_eV": -5.65, "lower_mark_eV": -9.8, "upper_mark_eV": -3.1}, "O 2p": {"electrons_per_atom": 4.4, "centre_eV": -4.32, "lower_mark_eV": -8.2, "upper_mark_eV": -1.3}, "N 2p": {"electrons_per_atom": 3.4, "centre_eV": -5.34, "lower_mark_eV": -9.8, "upper_mark_eV": -1.0}}, "shares_within_0.3_eV_of_the_valence_band_top_percent": {"C 2p": 66, "N 2p": 21, "O 2p": 12, "the rest": 1}, "shares_within_0.3_eV_of_the_conduction_band_bottom_percent": {"C 2p": 39, "N 2p": 31, "O 2p": 25, "H 1s": 2, "the rest": 4}, "shares_of_the_highest_filled_state_percent": {"C 2p": 70, "N 2p": 19, "O 2p": 10, "the rest": 1}, "shares_of_the_lowest_empty_state_percent": {"C 2p": 41, "N 2p": 30, "O 2p": 23, "H 1s": 2, "the rest": 4}}, "structure": {"cell": {"a": 5.029, "b": 11.218, "c": 12.182, "alpha": 112.54, "beta": 99.46, "gamma": 96.4}, "sites": [["C", "2i", 0.0318, 0.3323, 0.3884], ["C", "2i", 0.0318, 0.224, 0.4306], ["C", "2i", 0.0575, 0.8273, 0.8846], ["C", "2i", 0.1396, 0.6938, 0.8273], ["C", "2i", 0.1847, 0.2223, 0.8783], ["C", "2i", 0.2079, 0.6691, 0.7023], ["C", "2i", 0.2354, 0.348, 0.971], ["C", "2i", 0.289, 0.1401, 0.5564], ["C", "2i", 0.3505, 0.1315, 0.8821], ["C", "2i", 0.3806, 0.7024, 0.9224], ["C", "2i", 0.4327, 0.8278, 0.0177], ["C", "2i", 0.4437, 0.8148, 0.3503], ["C", "2i", 0.4542, 0.3864, 0.0723], ["H", "2i", 0.0348, 0.3817, 0.186], ["H", "2i", 0.0118, 0.1937, 0.8016], ["H", "2i", 0.1037, 0.4163, 0.9646], ["H", "2i", 0.1143, 0.1216, 0.5939], ["H", "2i", 0.2168, 0.9891, 0.0535], ["H", "2i", 0.2661, 0.5726, 0.6681], ["H", "2i", 0.2884, 0.0511, 0.4771], ["H", "2i", 0.2742, 0.795, 0.3902], ["H", "2i", 0.31, 0.0338, 0.8094], ["H", "2i", 0.3821, 0.743, 0.713], ["H", "2i", 0.4394, 0.5753, 0.4483], ["H", "2i", 0.411, 0.8918, 0.3186], ["H", "2i", 0.4477, 0.7263, 0.2713], ["H", "2i", 0.4929, 0.4844, 0.1449], ["O", "2i", 0.1386, 0.1359, 0.1593], ["O", "2i", 0.1523, 0.8712, 0.6078], ["O", "2i", 0.2575, 0.5216, 0.3994], ["O", "2i", 0.2572, 0.2445, 0.516], ["N", "2i", 0.2402, 0.8993, 0.9922], ["N", "2i", 0.2504, 0.421, 0.4368]], "relaxed_in": "r²SCAN+rVV10", "starting_structure": "a measured one from the Crystallography Open Database"}, "ground_state": {"method": "r²SCAN+rVV10", "program": "our DFT code", "energy_above_hull_meV_per_atom": 232, "magnetic_order": "none"}, "run_times": {"this_property": ["Our DFT code, r²SCAN+rVV10 single point with density of states (66 atoms, 45 k-points, 360-point k-mesh for the density of states): 4.7 min on 16 vCPUs (Intel Xeon)."]}}